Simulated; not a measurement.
{"formula": "La2AuAl", "space_group": "P4/mmm", "property": "plasma frequency and Fermi velocity", "method": {"name": "r²SCAN", "program": "The DFT code and BoltzTraP2 26.3.1", "known_error": "In our tests on 28 metals, its plasma frequencies missed the measured ones by 13% in the median and were mostly too high, most of all in the magnets Fe and FeSn, at 1.7 and 2.6 times the measured."}, "notes": ["BoltzTraP2 interpolated the bands from 192 irreducible k-points. The sums over the Fermi surface are at 300 K, without spin–orbit coupling. The plasma frequency is Drude's, unscreened. All electrons are taken to have one mean free path λ, which isn't calculated. Correlations that make electrons heavier are left out."], "values": {"plasma_frequency_eV": 4.1, "rms_fermi_velocity_1e5_m_per_s": 4.77, "resistivity_times_mean_free_path_1e-16_ohm_m2": 15.6, "lowest_plasma_frequency_eV": 4.06, "highest_plasma_frequency_eV": 4.12, "resistivity_times_mean_free_path_along_best_axis_1e-16_ohm_m2": 15.0, "resistivity_times_mean_free_path_along_worst_axis_1e-16_ohm_m2": 15.8}, "structure": {"cell": {"a": 3.716, "c": 7.921}, "sites": [["La", "2g", 0, 0, 0.2446], ["Au", "1c", 0.5, 0.5, 0], ["Al", "1d", 0.5, 0.5, 0.5]], "relaxed_in": "r²SCAN", "starting_structure": "a calculated one from the Alexandria database"}, "ground_state": {"method": "r²SCAN", "program": "dft", "energy_above_hull_meV_per_atom": 80, "magnetic_order": "none"}, "notes_on_the_results": {"notes": ["The plasma frequency is 4.12 eV in the ab plane and 4.06 along c, with a root mean square of 4.10. On their own k-mesh, these sums have 0.77 states per eV and atom at the Fermi level.", "The resistivity times λ is 15.8 × 10⁻¹⁶ Ω m² in the ab plane and 15.0 along c, with a harmonic mean of 15.6."]}, "run_times": {"this_property": ["r²SCAN single point with band energies, 3 runs (4 atoms, 384 k-points): from 9 s (bands at 192 k-points) to 18 s (bands at 320 k-points) on 4 vCPUs (AMD EPYC), summing to 38 s.", "BoltzTraP2, band interpolation and Boltzmann transport, 2 runs (4 atoms, 4 bands): 5 s (192 irreducible k-points) and 6 s (75 irreducible k-points) on 4 vCPUs (AMD EPYC).", "Together these used 3.3 vCPU-minutes."]}}